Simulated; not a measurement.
{"formula": "La3In2Ge", "space_group": "P-3m1", "property": "Bader charges", "method": {"name": "r²SCAN, with Bader's analysis of the density", "program": "our DFT code", "known_error": "In our tests on over 100 crystals, our DFT code's and VASP's mean charges of an element differed by 0.01 e in the median, and by about 0.3 e at most, in perchlorates, where our DFT code's match a calculation with all the electrons."}, "notes": ["A Bader charge is not an oxidation state: in a salt it's usually smaller, and in an alloy it also counts how the atoms share the space.", "Our own script averages the atoms' charges, and gives any maximum of the density on a bond between two like atoms of a non-metal or metalloid to those atoms.", "Electrons between the atoms, as in an electride, count as an atom's unless the density has a maximum there."], "structure": {"cell": {"a": 5.453, "c": 6.806}, "sites": [["La", "1a", 0, 0, 0], ["La", "2d", "1/3", "2/3", 0.3776], ["In", "2d", "1/3", "2/3", 0.871], ["Ge", "1b", 0, 0, 0.5]], "relaxed_in": "r²SCAN", "starting_structure": "a calculated one from the Alexandria database"}, "values": {"mean_charges_e": {"La": 1.23, "In": -1.01, "Ge": -1.66}, "mean_basin_volumes_Å3": {"La": 25.3, "In": 33.0, "Ge": 33.4}}, "ground_state": {"method": "r²SCAN", "program": "our DFT code", "energy_above_hull_meV_per_atom": 107, "magnetic_order": "none"}, "run_times": {"this_property": ["Our DFT code, r²SCAN single point with Bader charges (6 atoms, 486 k-points): 16 s on 4 vCPUs (AMD EPYC)."]}}